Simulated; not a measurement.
{"formula": "Cs2TlNi2F7", "space_group": "I4/mmm", "property": "orbital make-up of the electronic states", "method": {"name": "r²SCAN+U (U = 2.4 eV on Ni), with Löwdin's projections of the states", "program": "our DFT code", "known_error": "In our tests on eleven compounds of Cr to Ni, VASP's U, which acts on other orbitals than our DFT code's, gave the d states 1 to 9 points more of the valence edge, in one made the lowest empty state another band's, and moved the d states' centre up by up to 0.4 eV and the anion's p down by up to 0.6 in the five where those were compared, while another choice of orbitals often changes a share by 10 to 60% of itself."}, "notes": ["Our DFT code projects the states on free atoms' orbitals, made orthogonal by Löwdin's method, and our own script averages over energy, so counts and shares are approximate.", "A shell's centre is the mean energy of the middle 80% of its filled states, over all its element's atoms, and its marks are the means around their 10% and 90% points. Its count includes its share of the bonds, so a formally empty shell has one too.", "What a shell has below the lowest energy that is counted, as in the 2s bands of N, O and F, is left out, so its count can be short.", "Energies are from the valence-band top, and states are counted down to −12 eV, or −17 for Cs 5p and Tl 6s. A shell may have gaps between its marks, so its centre is a mean and needn't be a level. Weight in a distant band can pull a mark far out, and the centre too.", "The U lowers the filled states of the shell that it acts on and raises the empty ones, so these figures depend on its size.", "The shares of the highest filled and the lowest empty state are means over any states that are degenerate with them. Those within 0.3 eV can differ, since a flatter band nearby can outweigh that state.", "The rest of the states lies in shells that aren't named, such as most elements' outer s, or in no orbital, as between the atoms. Most metals' empty p shells aren't projected on, so their neighbours' counts and shares take in part of that weight.", "The empty d shell of Cs isn't projected on, so the other atoms' shares take in part of that weight.", "These states are calculated without spin–orbit coupling, which would split Cs 5p and Tl 6p.", "The remaining notes are on the crystal's structure and ground state.", "In our tests on five chlorides and bromides, the gap in r²SCAN with a U was up to 1.5 eV too narrow. We have tested no fluoride, whose gap may be several eV too narrow.", "r²SCAN+U can choose the wrong magnetic order, or give one to a crystal that really has none."], "structure": {"cell": {"a": 4.156, "c": 22.889}, "sites": [["Cs", "4e", 0, 0, 0.1847], ["Tl", "2a", 0, 0, 0], ["Ni", "4e", 0, 0, 0.4116], ["F", "2b", 0, 0, 0.5], ["F", "4e", 0, 0, 0.3248], ["F", "8g", 0, 0.5, 0.0891]], "relaxed_in": "r²SCAN+U (U = 2.4 eV on Ni)", "starting_structure": "a calculated one from the Alexandria database"}, "values": {"filled_shells": {"Cs 5p": {"electrons_per_atom": 5.9, "centre_eV": -6.38, "lower_mark_eV": -6.9, "upper_mark_eV": -4.6}, "Tl 6s": {"electrons_per_atom": 1.9, "centre_eV": -1.76, "lower_mark_eV": -4.9, "upper_mark_eV": -0.1}, "Tl 6p": {"electrons_per_atom": 0.5, "centre_eV": -3.51, "lower_mark_eV": -5.0, "upper_mark_eV": -1.7}, "Ni 3d": {"electrons_per_atom": 8.1, "centre_eV": -2.43, "lower_mark_eV": -5.1, "upper_mark_eV": -1.0}, "F 2p": {"electrons_per_atom": 5.7, "centre_eV": -2.94, "lower_mark_eV": -5.1, "upper_mark_eV": -1.4}}, "shares_within_0.3_eV_of_the_valence_band_top_percent": {"Tl 6s": 51, "F 2p": 40, "Ni 3d": 7, "the rest": 1}, "shares_within_0.3_eV_of_the_conduction_band_bottom_percent": {"Ni 3d": 87, "F 2p": 6, "Tl 6p": 2, "the rest": 5}, "shares_of_the_highest_filled_state_percent": {"Tl 6s": 54, "F 2p": 41, "Ni 3d": 4, "the rest": 1}, "shares_of_the_lowest_empty_state_percent": {"Ni 3d": 82, "Tl 6p": 5, "F 2p": 4, "the rest": 9}}, "ground_state": {"method": "r²SCAN+U", "program": "our DFT code", "energy_above_hull_meV_per_atom": 18, "magnetic_order": "antiferromagnetic"}, "notes_on_the_results": {"notes": ["The highest energy at which Cs 5p holds most of the states is −5.85 eV, with no empty range between that and the next filled states."]}, "run_times": {"this_property": ["Our DFT code, r²SCAN+U single point with density of states (24 atoms, 5×5×5 k-mesh, 10×10×10 k-mesh for the density of states, spin-polarised): 4.1 min on 16 vCPUs (Intel Xeon)."]}}